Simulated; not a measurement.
{"formula": "V4MnRu", "space_group": "Cmmm", "property": "Mössbauer parameters", "of": {"nucleus": "99Ru"}, "method": {"name": "r²SCAN", "program": "dft", "known_error": "In our tests its isomer shifts missed 11 measured ones by 0.06 mm/s on average, of a range of 1.9."}, "notes": ["The parameters are for atoms at rest. Velocities are for the γ ray of 89.4 keV. The coupling is eQVzz, for the excited level's tabulated quadrupole moment Q of +231 mb (Stone, IAEA, INDC(NDS)-0833, 2021).", "The hyperfine field rests on the calculated magnetic order, leaves out its orbital and dipolar parts, which can be as large, and isn't given as a value. In our tests on two oxides, with parallel spins, it was 0.9 and 2.9 times the measured one.", "The isomer shift is against Ru metal, from the density at the nucleus by a straight line that is fitted to the measured shifts of 11 sites. Four of those are complex ions, which we calculated in salts of our own choice. We haven't compared this nucleus's calculated couplings with measured ones.", "The gradients are those of the magnetic state, whose order, uneven filling of the orbitals or slight distortion can give a site a gradient or an asymmetry that the structure's symmetry forbids.", "The remaining notes are on the crystal's structure and ground state.", "r²SCAN can give a metal moments that are too large, or that the real one lacks, and can choose the wrong order."], "values": {"sites": {"Ru": {"isomer_shift_mm_per_s": 0.25, "quadrupole_coupling_mm_per_s": -0.18, "Vzz_1e21_V_per_m2": -2.31, "asymmetry": 0.09, "Vzz_axis": "along b", "contact_hyperfine_field_T": null}}}, "structure": {"cell": {"a": 4.173, "b": 8.96, "c": 4.163}, "sites": [["V", "4i", 0, 0.3331, 0], ["V", "4j", 0, 0.1646, 0.5], ["Mn", "2a", 0, 0, 0], ["Ru", "2c", 0.5, 0, 0.5]], "relaxed_in": "r²SCAN", "starting_structure": "a calculated one from the Alexandria database"}, "ground_state": {"method": "r²SCAN", "program": "dft", "energy_above_hull_meV_per_atom": 42, "magnetic_order": "antiferromagnetic"}, "notes_on_the_results": {"notes": ["At Ru the calculation gives a contact hyperfine field of size 10.9 T.", "By Löwdin's projections, Ru's d orbitals hold 7.36 electrons, and dxy + dx²−y² − (dxz + dyz)/2 − dz² is +0.03, with z along the axis of Vzz. These counts move charge from anions to cations, so they compare only between sites with like neighbours, and to about 0.03 electron. A positive imbalance makes Vzz more positive, but uneven p orbitals, which aren't counted, often outweigh it."]}, "run_times": {"this_property": ["r²SCAN single point with electric field gradients, 2 runs (12 atoms, spin-polarised): 29 s (576 k-points) and 42 s (1,210 k-points) on 16 vCPUs (AMD EPYC).", "r²SCAN single point (12 atoms, 576 k-points, spin-polarised): 36 s on 16 vCPUs (AMD EPYC).", "Together these used 29 vCPU-minutes."]}}